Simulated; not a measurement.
{"formula": "MgZn2N2", "space_group": "P-3m1", "property": "point defect", "of": {"defect": "interstitial N"}, "method": {"name": "HSE06 supercell at one k-point, with the atoms held where r²SCAN left them after a search in PBEsol, and corrected for its size", "program": "VASP 6.6.1, with our DFT code for the band gap and the permittivities, and pydefect 0.10.1 for the correction"}, "notes": ["Charges from +3 to −3 were calculated, in a supercell of 90 atoms whose images lie 9.9 Å apart. There, at one mean-value k-point, away from Γ, VASP relaxed 28 defect structures with PBEsol, and then, with r²SCAN, the best at each charge that the defect held. A relaxation stops, often at its first step in the second functional, once it is predicted to gain under 4 meV more in the first or 8 meV in the second, and that gain is counted. One that runs out of steps may have up to 50 meV left. The size correction (after Kumagai and Oba) uses a static permittivity of 18 to 59 by axis.", "Each charge's spin was chosen at a k-point that splits degenerate levels, and in PBEsol unless another came close there, so a higher one may be the true one. Only its likeliest places were calculated, so a lower one may have been missed. Only the nearest neighbours are listed, so longer bonds may be left out."], "caution": "Some of these results are doubtful; see the notes after them.", "values": {"host_band_gap_eV": 1.45, "stable_charges": null, "transition_levels": [{"charges": "+2/0", "above_valence_band_eV": null, "below_conduction_band_eV": null}, {"charges": "0/-1", "above_valence_band_eV": null, "below_conduction_band_eV": null}]}, "structure": {"cell": {"a": 3.309, "c": 5.73}, "sites": [["Mg", "1a", 0, 0, 0], ["Zn", "2d", "1/3", "2/3", 0.3476], ["N", "2d", "1/3", "2/3", 0.7665]], "relaxed_in": "r²SCAN", "starting_structure": "a calculated one from the Alexandria database"}, "ground_state": {"method": "r²SCAN", "program": "our DFT code", "energy_above_hull_meV_per_atom": 30, "magnetic_order": "none"}, "notes_on_the_results": {"notes": ["VASP then ran HSE06 on five of the defect's structures and on the perfect cell, with the atoms held. Those are the states that were stable in r²SCAN or might become so, and the hybrid hasn't tested any other charge. The valence-band top is the perfect cell's highest level, moved by r²SCAN's step from its k-point to the true top, and the gap of 1.5 eV is HSE06's by our DFT code.", "The study in r²SCAN has these doubts. A separate search, for the crystal's doping limits, found this defect lower, with a formation energy at the valence-band top of 1.64 eV at a charge of +1. So which charges are stable isn't settled, nor is any level or energy that this undercuts. The hybrid ran only on its structures, so a level beside a charge of +2, +1 and 0 isn't settled here either.", "As the Fermi level rises through the gap, the defect's charge seems to go from +2 to 0, then −1. (+2/0) isn't settled, and came out 0.75 eV above the valence-band top and 0.70 eV below the conduction-band bottom. It takes more than one electron at once, but there the charge +1 lies 0.01 eV higher, so near that a negative U isn't shown. (0/−1) isn't settled, and came out 1.42 eV above the valence-band top and 0.03 eV below the conduction-band bottom.", "Counting from the valence-band top, the study from r²SCAN's energies, in the same gap, has (+2/0) at 0.84 eV. Not all of that study's levels are settled.", "At a charge of −1, it has 1 N at 1.50 Å. At a charge of 0, with one unpaired electron and 67% of the atoms' spin on two N, it has 1 N at 1.40 Å. At a charge of +2, with one unpaired electron and 72% of the atoms' spin on two N, it has 1 N at 1.21 Å.", "At a charge of +1, HSE06 leaves a force of 2.1 eV/Å, net of any in the perfect cell, on an atom of a localised state that misses being stable by 0.01 eV, so that state might gain up to some tenths of an eV by relaxing.", "Not every starting structure settled in the search for a distortion that traps an electron at a charge of +1, so a lower state at a charge of 0 may have been missed.", "The remaining notes are on the crystal's structure and ground state.", "At its size, the gap in r²SCAN is typically 20 to 40% too narrow, by our tests, and can be under half the real one."], "on_the_method": {"known_error": "This sort of defect wasn't checked systematically, but donors' levels deeper than 0.1 eV were 0.3 eV from measured ones on average, and anion vacancies' 0.5 eV."}}, "run_times": {"this_property": ["Our DFT code, r²SCAN single point (5 atoms, 196 k-points): 4 s on 4 vCPUs (AMD EPYC).", "Our DFT code, HSE06 single point (5 atoms, 320 k-points): 12 s on 16 vCPUs (AMD EPYC).", "Our DFT code, r²SCAN single point with band energies (5 atoms, 375 k-points, bands at 4 k-points): 5 s on 4 vCPUs (AMD EPYC).", "Our DFT code, r²SCAN DFPT Γ-point phonons, permittivity and Born charges with their ground state (5 atoms, 847 k-points, further k-points of its own for the field's response): 34 s on 4 vCPUs (Intel Xeon 6975P-C).", "pydefect, finite-size charge corrections, 39 runs: 2 to 3 s each on 4 vCPUs, summing to 91 s.", "Its runs, timed or not, include those on the perfect crystal, and the semilocal search for the defect's structures."]}}